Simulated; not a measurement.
{"formula": "CaGeO3", "space_group": "I4_1/a", "property": "point defect", "of": {"defect": "Cl on O's site", "site": ["O", "16f", 0.0677, 0.3332, 0.0331]}, "method": {"name": "r²SCAN supercell at one k-point, searched from several starting structures in PBEsol, relaxed in VASP, given its energies by single points in our DFT code, corrected for its size, and set against HSE06's band edges", "program": "VASP 6.6.1 for the supercells' structures, with our DFT code for their energies, our DFT code for the band edges and the permittivity, and pydefect 0.10.1 for the correction", "known_error": "Twenty donors' levels were 0.15 eV from measured ones on average, but the seven deeper than 0.1 eV were 0.4 off and the worst 1.4; formation energies were 0.5 eV off for Schottky and Frenkel pairs, nearly all in halides, and a like calculation of neutral oxygen vacancies was 0.8 eV off. All those tests but the oxygen vacancies' had VASP's energies for the supercells, and not our DFT code's. The cells weren't relaxed again in our DFT code, which would usually change the energies only slightly."}, "notes": ["The remaining notes are on the crystal's structure and ground state.", "The measured crystal that matches it was made under high pressure, and may be only metastable at normal pressure.", "The gap in r²SCAN is typically 20 to 30% too narrow, by our tests."], "caution": "Some of these results are doubtful; see the notes after them.", "values": {"host_band_gap_eV": 4.58, "stable_charges": null, "transition_levels": [{"charges": "+1/0", "above_valence_band_eV": null, "below_conduction_band_eV": null}, {"charges": "0/-1", "above_valence_band_eV": null, "below_conduction_band_eV": null}], "formation_energy_with_fermi_level_at_valence_band_top_eV": {"+1": -1.14, "0": null, "-1": 7.63}, "formation_energy_with_fermi_level_in_mid_gap_eV": 1.15, "growth_for_these_energies": {"favours_the_defect": "most", "chemical_potentials_from_elements_at_0_K_eV": {"Cl": -1.97, "O": -2.8}, "in_equilibrium_with": ["elemental Ge", "solid CaGe₂O₅ from the Materials Project", "solid CaCl₂ from the Materials Project"]}, "unpaired_electrons": {"+1": 0, "0": 1, "-1": 0}}, "structure": {"origin_choice": 2, "cell": {"a": 12.519, "c": 12.363}, "sites": [["Ca", "8c", 0, 0, 0], ["Ca", "8e", 0, 0.25, 0.373], ["Ca", "16f", 0.1244, 0.0034, 0.2473], ["Ge", "4a", 0, 0.25, 0.125], ["Ge", "4b", 0, 0.25, 0.625], ["Ge", "8d", 0, 0, 0.5], ["Ge", "16f", 0.1266, 0.0148, 0.7429], ["O", "16f", 0.0305, 0.0666, 0.8292], ["O", "16f", 0.0406, 0.1468, 0.5346], ["O", "16f", 0.0423, 0.4569, 0.3606], ["O", "16f", 0.0677, 0.3332, 0.0331], ["O", "16f", 0.1391, 0.4739, 0.5563], ["O", "16f", 0.1717, 0.0384, 0.0503]], "relaxed_in": "r²SCAN", "starting_structure": "a measured one from the Crystallography Open Database"}, "ground_state": {"method": "r²SCAN", "program": "our DFT code", "energy_above_hull_meV_per_atom": 0, "magnetic_order": "none"}, "notes_on_the_results": {"notes": ["Charges from +1 to −1 were calculated, in a supercell of 80 atoms whose images lie 10.8 Å apart. There, at one mean-value k-point, away from Γ, VASP relaxed twelve defect structures with PBEsol, and then, with r²SCAN, the best at each charge that the defect held. A relaxation stops, often at its first step in the second functional, once it is predicted to gain under 4 meV more in the first or 8 meV in the second, and that gain is counted. One that runs out of steps may have up to 50 meV left. The size correction (after Kumagai and Oba) uses a static permittivity of 10.0 to 10.4 by axis. Of three sites it is on the one that is lowest at a charge of +1, by 0.21 and 0.89 eV in PBEsol. Its other charges were started only there, and on another site its levels may differ. Of the six sites that O has, only three were calculated.", "Aligned by the mean electrostatic potential, HSE06's valence-band top lies 0.81 eV below r²SCAN's, and its conduction-band bottom 0.34 eV above r²SCAN's, whose gap is 3.42 eV with the supercell's settings. Unless it is said below, a deep level stays put while those edges move, so its depth changes by that edge's shift.", "The formation energies and levels are from single points in our DFT code with r²SCAN, at the same k-point, on the structures that VASP relaxed: the perfect cell's and the defect's at charges of +1 and −1, and also as the trapped electron distorts it. The elements' energies are our DFT code's too, as the chemical potentials are. The structures, the spins, the orbitals that decide which states count and the relaxation that follows a capture are VASP's. So are r²SCAN's own gap and band edges above.", "At a charge of +1, it has 1 Ge at 2.23 Å and 3 Ca at 2.61 to 2.69 Å, where O had 1 Ge at 1.76 Å and 3 Ca at 2.29 to 2.35 Å. At a charge of −1, it has 3 Ca at 2.58 to 2.62 Å, 6 O at 2.83 to 3.12 Å and 1 Ge at 2.84 Å, where O had 1 Ge at 1.76 Å, 3 Ca at 2.29 to 2.35 Å and 6 O at 2.69 to 3.06 Å, and lies 0.3 Å off the site, and one Ge atom has moved 1.2 Å away from the defect's site. At a charge of 0 the defect has the localised electron. 33% of its orbital is on one Ge, with 51% in all on four O nearby. The Ge's 3 bonds to O, of 1.74 Å, lengthen by 0.07 Å, and its bond to Cl, of 2.23 Å, lengthens by 0.35 Å. The Ge moves 0.46 Å relative to those neighbours.", "The following capture's numbers are only for information, and aren't settled, since the energy of one of its two charges isn't. At a charge of 0 the defect can capture a hole from the valence-band top, which frees 4.30 eV. The atoms then move, by 4.4 amu^½ Å in mass-weighted distance, and give 1.88 eV to phonons, so the emission peaks at 2.42 eV. Of that relaxation, 0.33 eV is the correction for the cell's size, mostly for the ions' polarisation beyond it. The motion and its forces are only those within the cell. By the forces that set off that motion, the phonons' mean energy is 56 meV, and so the Huang–Rhys factor is 34. That makes the band 0.76 eV wide at half its height in the cold, and 0.86 eV at 300 K. The two states' parabolas cross 0.78 eV up, which is the classical barrier to capture without light. Any error in HSE06's gap passes into these energies.", "At a charge of −1 the extra electrons spread widely from each of the search's usual starting structures that settled in PBEsol, whose conduction band lies too low. So three distorted starting structures were relaxed again at a k-point where that band lies 0.61 eV higher. The lowest structure that kept those electrons localised was relaxed in r²SCAN at the usual k-point, and kept them there too.", "At a charge of 0 the electron is loosely trapped. In our tests such ones came out up to 1.1 eV deeper than in HSE06, so that charge's energy and levels aren't settled.", "These numbers aren't settled, and are only for information. The charges that came out stable are +1, 0 and −1. With the Fermi level at the valence-band top, the formation energy came out at 3.16 eV at a charge of 0. A localised carrier's energy is from an orbital of the distorted cell without it, and moves with its band edge from r²SCAN to HSE06. Counted from the valence-band top, the runs put the level (+1/0) at 4.30 eV and the level (0/−1) at 4.47 eV.", "Cl₂ and O₂ are taken as no richer than at 1000 K and 1 bar, and all else is at 0 K. With the Fermi level less than 1.14 eV above the valence-band top its energy is below zero, so it would form until it had pushed the Fermi level back. The supercell's shape and volume were held, and the strain around this Cl reaches its images, so the formation energies may be too high or too low.", "Only the nearest neighbours are listed, so longer bonds may be left out. HSE06 often makes so wide a gap too narrow, by a few tenths of an eV or, in the widest, by over 2 eV, so levels may lie further from one edge or both than is given, and one just inside the true gap may be missed. The edges' error also passes into the formation energies of charged states, and of those with a shallow or localised carrier."]}, "run_times": {"this_property": ["Our DFT code, r²SCAN single point (80 atoms, 16 k-points): 16 s on 16 vCPUs (AMD EPYC).", "Our DFT code, HSE06 single point (80 atoms, 4 k-points): 3.2 min on 32 vCPUs (AMD EPYC).", "Our DFT code, r²SCAN single point with band energies (80 atoms, 3×3×3 k-mesh, bands at 4 k-points): 24 s on 16 vCPUs (AMD EPYC).", "Our DFT code, r²SCAN DFPT Γ-point phonons, permittivity and Born charges with their ground state (80 atoms, 16 k-points, further k-points of its own for the field's response): 5.7 min on 16 vCPUs (AMD EPYC).", "pydefect, finite-size charge corrections, 16 runs: 2 to 3 s each on 4 vCPUs, summing to 35 s.", "Our DFT code, r²SCAN single point, 4 runs (80 atoms, 1 k-point): from 21 s to 82 s (charged cell) on 4 vCPUs (Intel Xeon), summing to 3.4 min.", "Our DFT code, r²SCAN single point with band energies (80 atoms, 3×3×3 k-mesh, bands at 11 k-points): 76 s on 4 vCPUs (Intel Xeon).", "Its runs, timed or not, include those on the perfect crystal, and any on an element, but not those behind its hull of competing phases."]}}